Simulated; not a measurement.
{"material": "amorphous Ta₄₃Hf₃₂Zr₂₅ oxide", "family": "amorphous high-κ oxides", "design": {"base": "Ta", "second": "Zr", "second_percent": 25, "third": "Hf", "third_percent": 32, "fourth": null, "fourth_percent": 0, "nitrogen": 0}, "nominal_atomic_percent": {"Hf": 9.95, "O": 68.9, "Ta": 13.37, "Zr": 7.78}, "method": "The learned potential PET-MAD-S 1.6 cooled 6 melts of about 101 atoms (starting temperature 4200 to 4500 K) at 91 to 99 K/ps, with its pressure corrected to DFT's, to 45% of their starting temperature, and then to 300 K in a few ps. r²SCAN+rVV10 then relaxed each glass's atoms and volume at 0 K. Springs kept the hot anions from pairing. So fast a quench leaves more disorder than a real glass has, and the composition may really crystallise or unmix. VASP then calculated the cells in r²SCAN+rVV10 at one k-point, without spin. A cell counts as relaxed if no force is over 0.15 eV/Å. A learned potential proposes how the ions follow a strain or a field, and directions in which it slides are pinned. That can leave one cell's modulus a fifth too high. The moduli are Voigt's averages, an upper bound. Neighbours are counted within 1.32 times the cation's usual distance to its three nearest anions, and their means are over the cations. The mean bond length averages each kind of bond's median. The formation energy is from the elements' crystals and molecules, whose runs had their own cutoff and k-meshes, with no correction. The electrons' responses are plain r²SCAN's. The spectrum is of independent electrons on a finer mesh, with the empty bands raised by HSE06's shift. Tauc's line is fitted where α is 30,000 to 200,000 per cm, and no gap is given where it ends well below the cells' lowest transitions. The index is at 633 nm, from ε∞ in a finite field, with that spectrum's dispersion.", "check_against_measurements": {"summary": "Against measurements on dense films and bulk glasses of oxides and oxynitrides, this method's mean error, and its root-mean-square error in a change, were: density 1% low and 5% (45 cases); Young's modulus 18% low and 21% (29 cases); index 1% high and 3% (34 cases); dielectric constant κ 3% low and 37% (76 cases); Tauc gap 13% low and 23% (31 cases, and 1 with no value). Over amorphous materials of all sorts, they were 1% high and 2% for 50 bond lengths, and 1% high and 13% for 53 coordination numbers. No formation energy or thermal conductivity was compared.", "properties": {"density": {"bar": "met", "least_change_taken_as_resolved": "12%"}, "Young's modulus": {"bar": "missed, with an error in a change of 21% (23% among films), against a bar of 11% and 64% for predicting no change", "least_change_taken_as_resolved": "26%"}, "refractive index": {"bar": "missed, with an error in a change of 4.1% among films, against a bar of 3.5% and 19% for predicting no change", "least_change_taken_as_resolved": "7%"}, "dielectric constant κ": {"bar": "missed, with an error in a change of 37% (45% among films), against a bar of 15% and 90% for predicting no change", "least_change_taken_as_resolved": "57%"}, "Tauc gap": {"bar": "missed, with an error in a change of 23%, against a bar of 9% and 39% for predicting no change", "least_change_taken_as_resolved": "26%"}, "mean bond length": {"bar": "missed, with an error in a change of 2.7% among films, against a bar of 2% and 22% for predicting no change", "least_change_taken_as_resolved": "4%"}, "mean coordination number": {"bar": "missed, with an error in a change of 13% (15% among films), against a bar of 10% and 69% for predicting no change", "least_change_taken_as_resolved": "17%"}}}, "density_g_per_cm3": {"mean": 7.798, "standard_error": 0.072, "cells": 6}, "youngs_modulus_gpa": {"mean": 121.041, "standard_error": 5.626, "cells": 6}, "refractive_index": {"mean": 2.132, "standard_error": 0.015, "cells": 4}, "static_dielectric_constant": {"mean": 19.321, "standard_error": 0.441, "cells": 4}, "tauc_gap_ev": {"mean": 4.778, "standard_error": 0.036, "cells": 4}, "mean_coordination": {"mean": 6.217, "standard_error": 0.029, "cells": 6}, "mean_bond_length_angstrom": {"mean": 2.059, "standard_error": 0.006, "cells": 6}, "formation_energy_ev_per_atom": {"mean": -3.383, "standard_error": 0.005, "cells": 6}, "reuss_lower_bound_on_youngs_modulus_gpa": 108.577, "neighbours": {"Hf": {"O": {"number": 6.35, "median_distance_angstrom": 2.1}}, "O": {"Hf": {"number": 0.909, "median_distance_angstrom": 2.1}, "Ta": {"number": 1.155, "median_distance_angstrom": 1.981}, "Zr": {"number": 0.74, "median_distance_angstrom": 2.129}}, "Ta": {"O": {"number": 5.902, "median_distance_angstrom": 1.981}}, "Zr": {"O": {"number": 6.596, "median_distance_angstrom": 2.129}}}, "spectrum": {"note": "Near and below the gap it includes the defect states that so fast a quench leaves.", "photon_energy_ev": [3.8, 4.3, 4.8, 5.3, 5.8, 6.3, 6.8, 7.3, 7.8], "epsilon_2": [0.0, 0.0, 0.022, 0.494, 1.686, 3.431, 4.727, 5.3, 5.384]}, "notes_on_the_results": {"remarks": ["HSE06's highest filled and lowest empty levels at Γ, which may be a defect's, lie 4.88, 4.93, 4.58, 4.78 eV apart in the cells. It puts the six levels on each side of the gap 1.09 eV further apart, on average, than r²SCAN does.", "Tauc's line is fitted to the cells' mean r²SCAN spectrum of independent electrons, raised by that much, where α is 30,000 to 200,000 cm⁻¹. α first reaches 10,000 cm⁻¹ at 5.00 eV and 100,000 cm⁻¹ at 5.55 eV.", "The cells' own indices are 2.138, 2.091, 2.132, 2.164, and those cells' mean density is 7.748 g/cm³."]}, "run_times": ["melt and quench on the learned potential PET-MAD-S 1.6 (with VASP's single points, to correct its pressure), 6 runs (96 to 103 atoms): 4,029 to 6,722 s each on 4 vCPUs (AMD EPYC, Intel Xeon).", "r²SCAN+rVV10 relaxation in VASP, 6 runs (96 to 103 atoms): 445 to 1,530 s each on 16 vCPUs (AMD EPYC, Intel Xeon).", "r²SCAN response to a field in VASP, 4 runs (96 to 103 atoms): 1,024 to 2,155 s each on 16 vCPUs (AMD EPYC, Intel Xeon).", "r²SCAN+rVV10 force constants in VASP, 4 runs (96 to 103 atoms): 440 to 1,341 s each on 16 vCPUs (AMD EPYC, Intel Xeon).", "r²SCAN+rVV10 elastic constants in VASP, 6 runs (96 to 103 atoms): 1,054 to 2,080 s each on 16 vCPUs (AMD EPYC).", "HSE06 levels in VASP, 4 runs (96 to 103 atoms): 179 to 335 s each on 16 vCPUs (AMD EPYC, Intel Xeon).", "r²SCAN optical spectrum in VASP, 4 runs (96 to 103 atoms): 684 to 1,041 s each on 16 vCPUs (AMD EPYC, Intel Xeon)."]}